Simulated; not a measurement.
{"formula": "CuZr2S4", "space_group": "Fd-3m", "property": "relaxed structure and formation energy", "method": {"name": "r²SCAN", "program": "dft", "known_error": "On compounds other than oxides and halides in our tests, it missed measured formation enthalpies by 0.06 eV per atom and volumes by 1.6% on average. Its competing phases and elements may have used any of our builds. Put on one zero, their energies agreed within 0.13 meV per atom in nine of ten, but about one magnetic run in fifty ended in another state."}, "notes": ["A learned potential took the relaxation's first steps, and DFT finished it. No distortion of lower symmetry was looked for, except any that an order of spins or orbitals brings, so the crystal may be unstable against one.", "The hull is built from a list of measured and predicted phases of these elements, in the same method. Most of those were relaxed by a learned potential and then loosely by DFT, which in a few left the potential's cell as it was.", "In our tests the cohesive energies of 22 transition metals missed by 0.4 eV per atom on average, and a compound carries its elements' errors in proportion.", "The states at the Fermi level are averaged over about 0.1 eV.", "The formation energy is relative to fcc Cu, ω-Zr (lower in r²SCAN than its usual form) and orthorhombic S₈.", "Our list of phases has no other structure of this formula, so none was compared."], "values": {"formation_energy_eV_per_atom": -1.546, "energy_above_hull_meV_per_atom": 0, "cohesive_energy_eV_per_atom": 5.42, "band_gap_eV": 0.0, "states_at_fermi_level_per_eV_per_atom": 0.4, "unenhanced_sommerfeld_coefficient_mJ_per_K2_per_mol_of_atoms": 0.93, "density_g_per_cm3": 4.41, "volume_Å3_per_atom": 20.11, "magnetic_order": "none", "dimensions_of_bonding": 3, "is_polar": false, "nearest_neighbours_Å": {"Cu–S": 2.28, "Zr–S": 2.59}, "neighbours": {"Cu": "4 S at 2.28 Å [CuS₄ tetrahedron]", "Zr": "6 S at 2.59 Å [ZrS₆ octahedron]", "S": "1 Cu at 2.28 Å and 3 Zr at 2.59 Å"}, "shortest_distances_of_other_pairs_Å": {"Zr–Zr": 3.68}, "lowest_mixture_of_other_formulas": [{"formula": "CuZr4S8", "space_group": "F-43m", "share_of_atoms": 0.929, "formation_energy_eV_per_atom": -1.664, "structure_is_from": "the Materials Project"}, {"formula": "Cu", "share_of_atoms": 0.071}], "energy_above_that_mixture_meV_per_atom": -1}, "structure": {"origin_choice": 2, "cell": {"a": 10.405}, "sites": [["Cu", "8a", 0.125, 0.125, 0.125], ["Zr", "16d", 0.5, 0.5, 0.5], ["S", "32e", 0.2514, 0.2514, 0.2514]], "relaxed_in": "r²SCAN", "before_relaxation": {"source": "a calculated one from the Materials Project", "space_group": "Fd-3m", "origin_choice": 2, "cell": {"a": 10.401}, "sites": [["Cu", "8a", 0.125, 0.125, 0.125], ["Zr", "16d", 0.5, 0.5, 0.5], ["S", "32e", 0.2514, 0.2514, 0.2514]]}}, "measured": ["Measured at an unlisted temperature: a = 10.378 Å (Trichet and Rouxel, Comptes Rendus Hebdomadaires des Seances de l'Academie des Sciences, Serie C, Sciences Chimiques 267, 1322, 1968; COD 1539372). The relaxed volume is 0.8% larger. Only the cell is compared, since that entry's coordinates are uncertain."], "notes_on_the_results": {"notes": ["Through its 4 S, Cu shares corners with 12 Zr. Through its 6 S, Zr shares edges with 6 Zr, and corners with 6 Cu.", "The relaxed crystal is itself among the listed phases, one from the Materials Project, and the Materials Project or the COD lists a sample in its space group.", "No lower state came from starting with parallel or opposed spins. The first, coarse run had moments, which died in the relaxation."]}, "run_times": {"relaxation_and_ground_state": ["r²SCAN single point, 7 runs (14 atoms): from 7 s (5×5×5 k-mesh, light settings) to 14 s (5×5×5 k-mesh, spin-polarised, light settings) on 4 vCPUs (AMD EPYC), summing to 72 s.", "r²SCAN single point, 3 runs (spin-polarised, light settings): from 9 s (14 atoms, 5×5×5 k-mesh) to 82 s (28 atoms, 64 k-points) on 16 vCPUs (AMD EPYC), summing to 2.8 min.", "r²SCAN relaxation, 2 runs (14 atoms, 5×5×5 k-mesh, spin-polarised, 4 steps): 11 to 16 s each on 16 vCPUs (AMD EPYC).", "r²SCAN single point with band energies (14 atoms, 6×6×6 k-mesh, bands at 47 k-points): 7 s on 16 vCPUs (AMD EPYC).", "Together these used 59 vCPU-minutes."]}}